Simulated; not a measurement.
{"formula": "YPt2Ga3", "space_group": "C2/m", "property": "electric field gradients and quadrupole couplings", "method": {"name": "r²SCAN", "program": "dft", "known_error": "These runs use's own PAW data, which differ from the ground state's."}, "notes": ["The gradients are for atoms at rest. Vzz is the tensor's principal value of largest size. A coupling is the size of eQVzz/h, for the isotope's tabulated quadrupole moment Q (Stone, IAEA, INDC(NDS)-0833, 2021). A site's number counts its element's sites in the structure's order.", "Spin–orbit coupling is left out, which can move the gradients at and beside Pt. In our tests it moved some heavy elements' by next to nothing, and Bi's in Bi₂Se₃ by over half."], "caution": "Some of these results are doubtful; see the notes after them.", "values": {"sites": {"Y1": {"Vzz_1e21_V_per_m2": 5.4, "asymmetry": 0.06}, "Y2": {"Vzz_1e21_V_per_m2": -2.92, "asymmetry": 0.95}, "Pt1": {"Vzz_1e21_V_per_m2": -13.8, "asymmetry": 0.14, "Vzz_axis": "at 39° to its shortest bond (to Ga)"}, "Pt2": {"Vzz_1e21_V_per_m2": -5.19, "asymmetry": 0.82, "Vzz_axis": "at 35° to its shortest bond (to Ga)"}, "Pt3": {"Vzz_1e21_V_per_m2": 9.08, "asymmetry": 1.0}, "Ga1": {"Vzz_1e21_V_per_m2": 4.16, "asymmetry": 0.7, "isotope": "69Ga", "quadrupole_coupling_size_MHz": 17.2, "highest_NQR_line_MHz": 9.28}, "Ga2": {"Vzz_1e21_V_per_m2": 9.09, "asymmetry": 0.44, "isotope": "69Ga", "quadrupole_coupling_size_MHz": 37.6, "highest_NQR_line_MHz": 19.4}, "Ga3": {"Vzz_1e21_V_per_m2": -3.18, "asymmetry": 0.09, "isotope": "69Ga", "quadrupole_coupling_size_MHz": 13.2, "highest_NQR_line_MHz": 6.59}, "Ga4": {"Vzz_1e21_V_per_m2": -7.62, "asymmetry": 0.05, "isotope": "69Ga", "quadrupole_coupling_size_MHz": 31.5, "highest_NQR_line_MHz": 15.8}, "Ga5": {"Vzz_1e21_V_per_m2": -4.82, "asymmetry": 0.03, "isotope": "69Ga", "quadrupole_coupling_size_MHz": 19.9, "highest_NQR_line_MHz": 9.97}}}, "structure": {"cell": {"a": 16.644, "b": 4.051, "c": 9.826, "beta": 103.57}, "sites": [["Y", "2a", 0, 0, 0], ["Y", "4i", 0.1503, 0, 0.7016], ["Pt", "4i", 0.2094, 0, 0.0984], ["Pt", "4i", 0.3556, 0, 0.55], ["Pt", "4i", 0.4893, 0, 0.2254], ["Ga", "2d", 0, 0.5, 0.5], ["Ga", "4i", 0.0483, 0, 0.3658], ["Ga", "4i", 0.2222, 0, 0.373], ["Ga", "4i", 0.3529, 0, 0.0629], ["Ga", "4i", 0.3614, 0, 0.8108]], "relaxed_in": "r²SCAN", "starting_structure": "a calculated one from the Alexandria database"}, "ground_state": {"method": "r²SCAN", "program": "dft", "energy_above_hull_meV_per_atom": 38, "magnetic_order": "none"}, "notes_on_the_results": {"notes": ["By Löwdin's projections in the DFT code, Pt1's d orbitals hold 8.98 electrons, and dxy + dx²−y² − (dxz + dyz)/2 − dz² is 0.00, with z along the axis of Vzz; Pt2's d orbitals hold 8.97 electrons, and dxy + dx²−y² − (dxz + dyz)/2 − dz² is +0.01, with z along the axis of Vzz; Pt3's d orbitals hold 8.99 electrons, and dxy + dx²−y² − (dxz + dyz)/2 − dz² is −0.02, with z along the axis of Vzz. These counts move charge from anions to cations, so they compare only between sites with like neighbours, and to about 0.03 electron. A positive imbalance makes Vzz more positive, but uneven p orbitals, which aren't counted, often outweigh it.", "The gradient at Pt1, Pt2 and Pt3 is what is left of large parts that cancel.", "At Y1, Y2, Ga1, Ga2, Ga3, Ga4 and Ga5, a coarser mesh of k-points may change the gradient by up to a quarter, or by 0.04 × 10²¹ V/m² where it is small.", "We haven't compared a gradient at Pt1, Pt2 and Pt3 with measurement, so the known error doesn't cover it.", "Where the asymmetry is near 1, Vzz's sign and axis say little."]}, "run_times": {"this_property": ["r²SCAN single point with electric field gradients (18 atoms, 648 k-points): 37 s on 16 vCPUs (Intel Xeon).", "r²SCAN single point with electric field gradients on a coarser k-mesh as a check (18 atoms, 288 k-points): 2.3 min on 4 vCPUs (Intel Xeon).", "r²SCAN single point (18 atoms, 288 k-points): 23 s on 16 vCPUs (AMD EPYC).", "Together these used 25 vCPU-minutes."]}}